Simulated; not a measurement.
{"formula": "La2Ga3Al3", "space_group": "Pm", "property": "plasma frequency and Fermi velocity", "method": {"name": "r²SCAN", "program": "The DFT code and BoltzTraP2 26.3.1", "known_error": "In our tests on 28 metals, its plasma frequencies missed the measured ones by 13% in the median and were mostly too high, most of all in the magnets Fe and FeSn, at 1.7 and 2.6 times the measured."}, "notes": ["BoltzTraP2 interpolated the bands from 2466 irreducible k-points. The sums over the Fermi surface are at 300 K, without spin–orbit coupling. The plasma frequency is Drude's, unscreened. All electrons are taken to have one mean free path λ, which isn't calculated. Correlations that make electrons heavier are left out."], "values": {"plasma_frequency_eV": 3.54, "rms_fermi_velocity_1e5_m_per_s": 5.79, "resistivity_times_mean_free_path_1e-16_ohm_m2": 24.7, "lowest_plasma_frequency_eV": 2.72, "highest_plasma_frequency_eV": 4.74, "resistivity_times_mean_free_path_along_best_axis_1e-16_ohm_m2": 14.4, "resistivity_times_mean_free_path_along_worst_axis_1e-16_ohm_m2": 38.8}, "structure": {"cell": {"a": 6.698, "b": 4.516, "c": 6.702, "beta": 119.83}, "sites": [["La", "1a", 0, 0, 0], ["La", "1b", 0.3336, 0.5, 0.6693], ["Ga", "1a", 0.5298, 0, 0.0561], ["Ga", "1a", 0.945, 0, 0.468], ["Ga", "1b", 0.8032, 0.5, 0.6154], ["Al", "1a", 0.5371, 0, 0.4656], ["Al", "1b", 0.3948, 0.5, 0.2022], ["Al", "1b", 0.8023, 0.5, 0.2068]], "relaxed_in": "r²SCAN", "starting_structure": "a calculated one from the Open Quantum Materials Database"}, "ground_state": {"method": "r²SCAN", "program": "dft", "energy_above_hull_meV_per_atom": 47, "magnetic_order": "none"}, "notes_on_the_results": {"notes": ["The plasma frequency is 4.74 eV along b, 2.79 along [10−1] and 2.72 along [101], with a root mean square of 3.54. On their own k-mesh, these sums have 0.32 states per eV and atom at the Fermi level.", "The resistivity times λ is 14.4 × 10⁻¹⁶ Ω m² along b, 37.7 at 9° from the normal to the ab plane and 38.8 at 9° from a, with a harmonic mean of 24.7."]}, "run_times": {"this_property": ["r²SCAN single point with band energies, 7 runs (8 atoms, 240 k-points): from 9 s (bands at 129 k-points) to 74 s (bands at 2,466 k-points) on 16 vCPUs (AMD EPYC), summing to 2.4 min.", "BoltzTraP2, band interpolation and Boltzmann transport, 4 runs (8 atoms, 4 bands): from 4 s (129 irreducible k-points) to 27 s (2,466 irreducible k-points) on 4 vCPUs (Intel Xeon), summing to 42 s.", "Together these used 42 vCPU-minutes."]}}